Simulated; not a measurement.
{"formula": "Ba2TaVS6", "space_group": "C2/m", "property": "magnetic ground state among collinear orders", "method": {"name": "r²SCAN", "program": "dft", "known_error": "On insulators without a U in our tests, it told rightly whether a magnet has a net moment or is an antiferromagnet in 124 of 135, missed measured ordered moments by 0.4 μB on average, and gave an order to 9 of 22 that really have none. Its competing phases and elements may have used any of our builds. Put on one zero, their energies agreed within 0.13 meV per atom in nine of ten, but about one magnetic run in fifty ended in another state."}, "notes": ["The moments are spins alone, and a site's is that within a sphere whose radius is about 0.4 of its atom's shortest bond.", "The values with spin–orbit coupling rest on a further run, with no atom moved and the spins started along c. All the others leave it out."], "caution": "Some of these results are doubtful; see the notes after them.", "values": {"magnetic_order": "antiferromagnetic", "kind_of_order_is_decided_in_this_method": false, "net_moment_μB_per_formula_unit": 0.0, "site_moments_μB": {"V": [1.52, -1.52]}, "with_spin_orbit": {"sizes_of_spin_moments_μB": {"V": 1.52}}, "without_it_on_the_same_k_points": {"sizes_of_spin_moments_μB": {"V": 1.52}}, "list_of_orders": [{"order": "the ground state's order (spins opposed in all of the V–V pairs at 5.94 Å and 2/3 at 6.72 Å)", "energy_meV_per_magnetic_atom": -39}, {"order": "spins opposed in all of the V–V pairs at 5.94 Å and 1/3 at 6.72 Å", "energy_meV_per_magnetic_atom": -32}, {"order": "spins opposed in none of the V–V pairs at 5.94 Å and 2/3 at 6.72 Å", "energy_meV_per_magnetic_atom": -19.7}, {"order": "spins opposed in none of the V–V pairs at 5.94 Å and 1/3 at 6.72 Å", "energy_meV_per_magnetic_atom": -9.6}, {"order": "parallel spins", "energy_meV_per_magnetic_atom": 0}]}, "structure": {"cell": {"a": 11.902, "b": 6.807, "c": 12.315, "beta": 112}, "sites": [["Ba", "4i", 0.1282, 0, 0.3698], ["Ba", "4i", 0.2869, 0, 0.8753], ["Ta", "2a", 0, 0, 0], ["Ta", "2d", 0, 0.5, 0.5], ["V", "4i", 0.425, 0, 0.2448], ["S", "4i", 0.2186, 0, 0.0991], ["S", "4i", 0.3664, 0, 0.6087], ["S", "8j", 0.016, 0.2507, 0.8654], ["S", "8j", 0.1224, 0.2537, 0.6397]], "relaxed_in": "r²SCAN", "starting_structure": "a calculated one from the Alexandria database"}, "ground_state": {"method": "r²SCAN", "program": "dft", "energy_above_hull_meV_per_atom": 25}, "notes_on_the_results": {"notes": ["By their coarse meshes of k-points, the list's energies can be several meV off.", "The crystal's relaxation began in space group R-3m with 20 atoms in the primitive cell, and didn't keep that symmetry.", "The magnetic order is undecided, since the states that were compared may fill their orbitals differently. The values are for the one that ends lowest. Spins are opposed in all of the V–V pairs at 5.86 Å and in half at 6.81 Å.", "This is the lowest state found from 11 collinear starts. The list's distances and energies, per V, are from rougher runs with fewer k-points, on the structure to which parallel spins first relaxed. With the two compared states relaxed and with the full k-points, this state lies 68 meV per V below parallel spins. The list leaves out further states, from −7.8 up.", "The starting structure's symmetry leaves electrons in a partly filled degenerate level, which this order's lower symmetry splits. Parallel spins weren't found with it split alike, so the difference between the two isn't a coupling of spins alone.", "The ground state's band edges weren't searched for again with spin–orbit coupling, so its gap with that may be too wide.", "Calculated moments can open a gap as narrow as this crystal's in one that is really a metal, as r²SCAN's do in TaSe₂, though a real gap may also be wider."]}}